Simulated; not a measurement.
{"formula": "LiAu3", "space_group": "Pm-3m", "property": "Bader charges", "method": {"name": "r²SCAN, with Bader's analysis of the density", "program": "our DFT code", "known_error": "In our tests on over 100 crystals, our DFT code's and VASP's mean charges of an element differed by 0.01 e in the median, and by about 0.3 e at most, in perchlorates, where our DFT code's match a calculation with all the electrons."}, "notes": ["A Bader charge is not an oxidation state: in a salt it's usually smaller, and in an alloy it also counts how the atoms share the space.", "Our own script averages the atoms' charges, and gives any maximum of the density on a bond between two like atoms of a non-metal or metalloid to those atoms.", "Electrons between the atoms, as in an electride, count as an atom's unless the density has a maximum there.", "The values leave out spin–orbit coupling."], "values": {"mean_charges_e": {"Li": 0.88, "Au": -0.29}, "mean_basin_volumes_Å3": {"Li": 3.3, "Au": 20.6}}, "structure": {"cell": {"a": 4.024}, "sites": [["Li", "1a", 0, 0, 0], ["Au", "3c", 0, 0.5, 0.5]], "relaxed_in": "r²SCAN", "starting_structure": "a measured one from the Crystallography Open Database"}, "ground_state": {"method": "r²SCAN", "program": "our DFT code", "energy_above_hull_meV_per_atom": 0, "magnetic_order": "none"}, "run_times": {"this_property": ["Our DFT code, r²SCAN single point with Bader charges (4 atoms, 3,456 k-points): 7 s on 4 vCPUs (AMD EPYC)."]}}